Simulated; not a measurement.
{"material": "amorphous Al₂₉Hf₂₈La₂₇Y₁₆ oxide", "family": "amorphous high-κ oxides", "design": {"base": "Hf", "second": "La", "second_percent": 27, "third": "Al", "third_percent": 29, "fourth": "Y", "fourth_percent": 16, "nitrogen": 0}, "nominal_atomic_percent": {"Al": 10.98, "Hf": 10.61, "La": 10.23, "O": 62.12, "Y": 6.06}, "method": "One cell of this glass, which learned potentials quenched from the melt and DFT then relaxed. One cell's values scatter about the glass's. Springs kept the hot anions from pairing. So fast a quench leaves more disorder than a real glass has, and the composition may really crystallise or unmix. VASP then calculated the cells in r²SCAN+rVV10 at one k-point, without spin. A cell counts as relaxed if no force is over 0.15 eV/Å. A learned potential proposes how the ions follow a strain or a field, and directions in which it slides are pinned. That can leave one cell's modulus a fifth too high. The moduli are Voigt's averages, an upper bound. Neighbours are counted within 1.32 times the cation's usual distance to its three nearest anions, and their means are over the cations. The mean bond length averages each kind of bond's median. The formation energy is from the elements' crystals and molecules, whose runs had their own cutoff and k-meshes, with no correction. The electrons' responses are plain r²SCAN's. The spectrum is of independent electrons on a finer mesh, with the empty bands raised by HSE06's shift. Tauc's line is fitted where α is 30,000 to 200,000 per cm, and no gap is given where it ends well below the cells' lowest transitions. The index is at 633 nm, from ε∞ in a finite field, with that spectrum's dispersion.", "check_against_measurements": {"summary": "Against measurements on dense films and bulk glasses of oxides and oxynitrides, this method's mean error, and its root-mean-square error in a change, were: density 1% low and 5% (45 cases); Young's modulus 18% low and 21% (29 cases); index 1% high and 3% (34 cases); dielectric constant κ 3% low and 37% (76 cases); Tauc gap 13% low and 23% (31 cases, and 1 with no value). Over amorphous materials of all sorts, they were 1% high and 2% for 50 bond lengths, and 1% high and 13% for 53 coordination numbers. No formation energy or thermal conductivity was compared.", "properties": {"density": {"bar": "met", "least_change_taken_as_resolved": "12%"}, "Young's modulus": {"bar": "missed, with an error in a change of 21% (23% among films), against a bar of 11% and 64% for predicting no change", "least_change_taken_as_resolved": "26%"}, "refractive index": {"bar": "missed, with an error in a change of 4.1% among films, against a bar of 3.5% and 19% for predicting no change", "least_change_taken_as_resolved": "7%"}, "dielectric constant κ": {"bar": "missed, with an error in a change of 37% (45% among films), against a bar of 15% and 90% for predicting no change", "least_change_taken_as_resolved": "57%"}, "Tauc gap": {"bar": "missed, with an error in a change of 23%, against a bar of 9% and 39% for predicting no change", "least_change_taken_as_resolved": "26%"}, "mean bond length": {"bar": "missed, with an error in a change of 2.7% among films, against a bar of 2% and 22% for predicting no change", "least_change_taken_as_resolved": "4%"}, "mean coordination number": {"bar": "missed, with an error in a change of 13% (15% among films), against a bar of 10% and 69% for predicting no change", "least_change_taken_as_resolved": "17%"}}}, "atoms_in_the_cell": {"Al": 11, "Hf": 11, "La": 11, "O": 64, "Y": 6}, "density_g_per_cm3": 6.583, "youngs_modulus_gpa": 127.45, "mean_coordination": 6.205, "mean_bond_length_angstrom": 2.233, "formation_energy_ev_per_atom": -3.653, "bulk_modulus_gpa": 114.175, "shear_modulus_gpa": 48.498, "failures": [], "structure_from_the_learned_potential": {"cubic_cell_side_angstrom": 11.076, "positions_angstrom": {"Al": [[0.464, 9.512, 9.771], [8.855, 7.852, 9.813], [10.848, 4.658, 4.29], [1.458, 9.219, 1.297], [6.36, 9.355, 10.939], [8.084, 3.289, 3.41], [3.841, 3.308, 10.244], [3.441, 3.369, 7.307], [5.109, 10.448, 5.361], [4.266, 8.054, 0.846], [9.596, 1.825, 1.084]], "Hf": [[6.854, 8.94, 7.327], [5.489, 5.34, 1.944], [9.88, 4.255, 9.743], [2.878, 8.969, 4.265], [9.459, 9.64, 1.28], [5.297, 0.307, 9.079], [3.439, 8.429, 8.611], [1.385, 3.519, 1.393], [11.002, 2.609, 7.002], [2.364, 5.931, 3.196], [10.829, 8.275, 3.941]], "La": [[5.136, 6.37, 5.414], [5.662, 5.968, 9.25], [6.885, 2.988, 7.048], [1.079, 0.74, 3.347], [1.231, 6.426, 10.515], [2.454, 0.166, 6.851], [8.852, 0.519, 8.953], [7.013, 8.683, 3.448], [8.712, 5.829, 1.522], [4.605, 2.428, 3.994], [1.449, 6.257, 6.863]], "O": [[6.557, 10.884, 4.603], [0.428, 6.27, 4.161], [5.426, 10.548, 7.085], [3.465, 10.476, 8.974], [2.711, 1.98, 2.231], [1.598, 7.928, 2.788], [9.224, 4.6, 3.681], [10.8, 4.328, 6.012], [7.01, 3.852, 2.143], [5.087, 8.159, 10.309], [5.413, 9.245, 1.489], [5.929, 0.056, 11.016], [9.348, 7.839, 2.613], [9.176, 1.799, 6.72], [3.113, 4.775, 6.355], [3.574, 0.019, 4.76], [2.906, 8.901, 6.729], [4.97, 3.988, 0.309], [1.111, 9.577, 5.005], [0.265, 1.845, 1.094], [8.54, 4.397, 8.286], [9.346, 0.283, 0.214], [1.297, 8.276, 8.785], [8.663, 2.924, 0.037], [2.192, 5.383, 1.304], [4.445, 3.839, 8.694], [2.669, 8.336, 0.261], [10.807, 4.522, 0.61], [4.475, 2.197, 6.465], [3.198, 6.451, 9.05], [4.902, 8.807, 4.698], [10.398, 7.425, 6.212], [0.291, 5.108, 8.673], [5.177, 7.718, 7.632], [10.583, 2.395, 9.074], [7.828, 7.43, 8.434], [1.144, 3.983, 3.399], [2.67, 10.124, 2.464], [0.012, 8.49, 0.25], [4.125, 4.69, 3.482], [7.342, 7.728, 5.775], [4.019, 1.553, 10.317], [2.142, 3.394, 10.586], [6.786, 9.894, 9.194], [6.63, 6.303, 3.291], [9.446, 6.29, 10.336], [8.396, 10.264, 7.031], [7.139, 2.633, 4.712], [5.477, 1.492, 2.177], [2.919, 7.013, 4.834], [6.518, 5.207, 6.802], [9.824, 9.188, 9.175], [0.662, 1.366, 5.617], [9.644, 9.698, 4.788], [8.259, 10.409, 2.572], [9.137, 1.958, 2.819], [1.984, 2.401, 7.816], [6.6, 6.105, 0.44], [6.711, 1.762, 9.066], [4.136, 6.885, 2.136], [0.455, 10.929, 8.413], [1.352, 10.569, 11.007], [8.0, 8.605, 0.151], [0.047, 9.905, 2.424]], "Y": [[6.505, 2.349, 0.455], [8.508, 0.5, 4.664], [4.063, 0.254, 1.23], [10.444, 9.465, 6.864], [8.61, 6.126, 6.786], [1.38, 1.374, 9.925]]}}, "structure_relaxed_by_dft": {"cubic_cell_side_angstrom": 11.048, "positions_angstrom": {"Al": [[0.457, 9.48, 9.745], [8.824, 7.832, 9.786], [10.816, 4.636, 4.279], [1.451, 9.19, 1.298], [6.348, 9.332, 10.91], [8.061, 3.284, 3.396], [3.834, 3.312, 10.209], [3.432, 3.341, 7.278], [5.089, 10.433, 5.353], [4.258, 8.029, 0.853], [9.578, 1.828, 1.082]], "Hf": [[6.837, 8.91, 7.303], [5.462, 5.32, 1.932], [9.839, 4.245, 9.736], [2.876, 8.947, 4.242], [9.44, 9.617, 1.277], [5.283, 0.311, 9.043], [3.43, 8.41, 8.633], [1.396, 3.507, 1.39], [10.971, 2.618, 6.998], [2.356, 5.902, 3.208], [10.806, 8.244, 3.946]], "La": [[5.142, 6.357, 5.363], [5.656, 5.942, 9.201], [6.873, 2.976, 7.036], [1.068, 0.751, 3.346], [1.223, 6.391, 10.498], [2.439, 0.145, 6.833], [8.831, 0.516, 8.928], [6.994, 8.687, 3.427], [8.666, 5.835, 1.524], [4.62, 2.408, 3.992], [1.464, 6.251, 6.863]], "O": [[6.547, 10.864, 4.619], [0.435, 6.237, 4.134], [5.401, 10.513, 7.076], [3.44, 10.461, 8.97], [2.717, 1.974, 2.199], [1.59, 7.904, 2.779], [9.191, 4.597, 3.672], [10.739, 4.333, 6.005], [6.975, 3.841, 2.139], [5.064, 8.153, 10.272], [5.417, 9.21, 1.489], [5.9, 0.047, 10.981], [9.328, 7.826, 2.61], [9.133, 1.815, 6.726], [3.083, 4.732, 6.311], [3.559, 0.029, 4.733], [2.892, 8.874, 6.736], [4.957, 3.987, 0.304], [1.12, 9.563, 4.995], [0.273, 1.839, 1.08], [8.479, 4.395, 8.293], [9.306, 0.293, 0.217], [1.29, 8.243, 8.762], [8.644, 2.937, 0.046], [2.221, 5.363, 1.309], [4.447, 3.823, 8.654], [2.668, 8.32, 0.25], [10.787, 4.524, 0.618], [4.466, 2.143, 6.47], [3.19, 6.418, 9.037], [4.888, 8.796, 4.687], [10.376, 7.417, 6.144], [0.282, 5.069, 8.644], [5.156, 7.702, 7.612], [10.553, 2.383, 9.059], [7.81, 7.403, 8.403], [1.136, 3.936, 3.4], [2.668, 10.091, 2.447], [0.006, 8.456, 0.257], [4.133, 4.678, 3.49], [7.33, 7.701, 5.747], [4.016, 1.562, 10.288], [2.137, 3.403, 10.548], [6.769, 9.864, 9.167], [6.636, 6.29, 3.252], [9.427, 6.274, 10.308], [8.378, 10.236, 6.997], [7.113, 2.632, 4.699], [5.477, 1.475, 2.17], [2.914, 7.0, 4.831], [6.5, 5.19, 6.765], [9.792, 9.166, 9.15], [0.614, 1.356, 5.602], [9.637, 9.697, 4.766], [8.248, 10.401, 2.57], [9.124, 1.959, 2.815], [1.971, 2.392, 7.791], [6.565, 6.103, 0.421], [6.703, 1.756, 9.05], [4.123, 6.879, 2.156], [0.449, 10.894, 8.394], [1.338, 10.533, 10.982], [7.979, 8.581, 0.155], [0.057, 9.888, 2.417]], "Y": [[6.489, 2.326, 0.442], [8.502, 0.513, 4.685], [4.037, 0.258, 1.214], [10.433, 9.453, 6.83], [8.601, 6.092, 6.752], [1.385, 1.368, 9.906]]}}, "run_times": ["melt and quench on the learned potential PET-MAD-S 1.6 (with VASP's single points, to correct its pressure), 6 runs (98 to 103 atoms): 7,293 to 8,523 s each on 4 vCPUs (AMD EPYC).", "r²SCAN+rVV10 relaxation in VASP, 6 runs (98 to 103 atoms): 400 to 945 s each on 16 vCPUs (AMD EPYC, Intel Xeon).", "r²SCAN response to a field in VASP, 4 runs (100 to 103 atoms): 1,163 to 4,475 s each on 16 vCPUs (AMD EPYC, Intel Xeon).", "r²SCAN+rVV10 force constants in VASP, 4 runs (100 to 103 atoms): 580 to 1,592 s each on 16 vCPUs (AMD EPYC).", "r²SCAN+rVV10 elastic constants in VASP, 6 runs (98 to 103 atoms): 1,276 to 3,318 s each on 16 vCPUs (AMD EPYC, Intel Xeon).", "HSE06 levels in VASP, 4 runs (100 to 103 atoms): 330 to 395 s each on 16 vCPUs (AMD EPYC, Intel Xeon).", "r²SCAN optical spectrum in VASP, 4 runs (100 to 103 atoms): 785 to 1,148 s each on 16 vCPUs (AMD EPYC, Intel Xeon)."]}